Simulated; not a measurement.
{"formula": "Y2RuSi", "space_group": "P2_1/m", "property": "electric field gradients and quadrupole couplings", "method": {"name": "r²SCAN", "program": "dft", "known_error": "In our tests on 74 crystals, 83 quadrupole couplings of various elements lay typically 10% from the measured ones, and within 25% four times in five, though small ones can be far off."}, "notes": ["The gradients are for atoms at rest. Vzz is the tensor's principal value of largest size. A coupling is the size of eQVzz/h, for the isotope's tabulated quadrupole moment Q (Stone, IAEA, INDC(NDS)-0833, 2021). A site's number counts its element's sites in the structure's order."], "caution": "Some of these results are doubtful; see the notes after them.", "values": {"sites": {"Y1": {"Vzz_1e21_V_per_m2": -3.98, "asymmetry": 0.48}, "Y2": {"Vzz_1e21_V_per_m2": -3.7, "asymmetry": 0.74}, "Ru": {"Vzz_1e21_V_per_m2": -10.2, "asymmetry": 0.65, "Vzz_axis": "at 51° to its shortest bond (to Si)", "isotope": "101Ru", "quadrupole_coupling_size_MHz": 113, "highest_NQR_line_MHz": 31.7}, "Si": {"Vzz_1e21_V_per_m2": 0.71, "asymmetry": 0.88}}}, "structure": {"cell": {"a": 5.901, "b": 3.753, "c": 8.343, "beta": 108}, "sites": [["Y", "2e", 0.2041, 0.25, 0.42], ["Y", "2e", 0.7217, 0.25, 0.9397], ["Ru", "2e", 0.1314, 0.25, 0.7805], ["Si", "2e", 0.6469, 0.25, 0.2819]], "relaxed_in": "r²SCAN", "starting_structure": "a calculated one from the Alexandria database"}, "ground_state": {"method": "r²SCAN", "program": "dft", "energy_above_hull_meV_per_atom": 72, "magnetic_order": "none"}, "notes_on_the_results": {"notes": ["By Löwdin's projections, Ru's d orbitals hold 7.61 electrons, and dxy + dx²−y² − (dxz + dyz)/2 − dz² is +0.05, with z along the axis of Vzz. These counts move charge from anions to cations, so they compare only between sites with like neighbours, and to about 0.03 electron. A positive imbalance makes Vzz more positive, but uneven p orbitals, which aren't counted, often outweigh it.", "At Y1, Y2 and Si, a coarser mesh of k-points may change the gradient by up to a quarter, or by 0.04 × 10²¹ V/m² where it is small.", "Where the asymmetry is near 1, Vzz's sign and axis say little."]}, "run_times": {"this_property": ["r²SCAN single point with electric field gradients, 2 runs (8 atoms): 16 s (1,056 k-points) and 37 s (2,240 k-points) on 16 vCPUs (Intel Xeon).", "r²SCAN single point (8 atoms, 490 k-points): 14 s on 16 vCPUs (Intel Xeon).", "Together these used 18 vCPU-minutes."]}}